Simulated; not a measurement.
{"formula": "Tl2ThU3O12", "space_group": "R-3m", "property": "orbital make-up of the electronic states", "method": {"name": "r²SCAN, with Löwdin's projections of the states", "program": "our DFT code", "known_error": "In our tests on 61 crystals, our DFT code and VASP agreed within 0.05 eV on a centre and 1 point on a share nine times in ten, but another choice of orbitals often changes a share by 10 to 60% of itself, and typically moves a centre by 0.1 eV, or by 0.3 for an early metal's d and 0.7 for a metal's p."}, "notes": ["Our DFT code projects the states on free atoms' orbitals, made orthogonal by Löwdin's method, and our own script averages over energy, so counts and shares are approximate.", "A shell's centre is the mean energy of the middle 80% of its filled states, over all its element's atoms, and its marks are the means around their 10% and 90% points. Its count includes its share of the bonds, so a formally empty shell has one too.", "What a shell has below the lowest energy that is counted, as in the 2s bands of N, O and F, is left out, so its count can be short.", "Energies are from the valence-band top, and states are counted down to −12 eV, or −17 for Tl 6s. A shell may have gaps between its marks, so its centre is a mean and needn't be a level. Weight in a distant band can pull a mark far out, and the centre too.", "In reality the 5f states of U are much changed by spin–orbit coupling and by correlation, which are left out, so their figures are only a rough guide.", "The shares of the highest filled and the lowest empty state are means over any states that are degenerate with them. Those within 0.3 eV can differ, since a flatter band nearby can outweigh that state.", "In reality the 5f states of Th and U are much changed by spin–orbit coupling and by correlation, which are left out, so their figures are only a rough guide.", "The rest of the states lies in shells that aren't named, such as most elements' outer s, or in no orbital, as between the atoms. Most metals' empty p shells aren't projected on, so their neighbours' counts and shares take in part of that weight.", "The d shells of Th and U are wide enough to take in part of the neighbours' states, so their weight in the filled states can be too high.", "The f shell of Th is empty in the free atom, so its count is mixed in from other states, and its weight in the filled states depends much on the projection.", "These states are calculated without spin–orbit coupling, which would split Th 5f, Th 6d and Tl 6p.", "The remaining notes are on the crystal's structure and ground state.", "Where empty 5f levels set the gap, that in r²SCAN can be far narrower than a hybrid functional's, and we haven't tested it against measurement.", "With spin–orbit coupling a gap in r²SCAN is usually too narrow, so it needn't be nearer the real one than the gap without."], "values": {"filled_shells": {"Tl 6s": {"electrons_per_atom": 1.9, "centre_eV": -2.91, "lower_mark_eV": -4.6, "upper_mark_eV": -1.1}, "Tl 6p": {"electrons_per_atom": 0.4, "centre_eV": -2.1, "lower_mark_eV": -3.6, "upper_mark_eV": -0.5}, "Th 6d": {"electrons_per_atom": 1.3, "centre_eV": -2.7, "lower_mark_eV": -3.9, "upper_mark_eV": -1.1}, "Th 5f": {"electrons_per_atom": 0.6, "centre_eV": -1.59, "lower_mark_eV": -2.9, "upper_mark_eV": -0.3}, "U 6d": {"electrons_per_atom": 1.6, "centre_eV": -3.08, "lower_mark_eV": -4.3, "upper_mark_eV": -1.7}, "U 5f": {"electrons_per_atom": 2.4, "centre_eV": -1.75, "lower_mark_eV": -2.9, "upper_mark_eV": -0.5}, "O 2p": {"electrons_per_atom": 4.5, "centre_eV": -1.88, "lower_mark_eV": -3.6, "upper_mark_eV": -0.3}}, "shares_within_0.3_eV_of_the_valence_band_top_percent": {"O 2p": 81, "U 5f": 8, "Th 5f": 1, "Tl 6s": 1, "Tl 6p": 1, "the rest": 7}, "shares_within_0.3_eV_of_the_conduction_band_bottom_percent": {"U 5f": 99}, "shares_of_the_highest_filled_state_percent": {"O 2p": 76, "U 5f": 12, "Th 5f": 2, "the rest": 9}, "shares_of_the_lowest_empty_state_percent": {"U 5f": 97, "O 2p": 1, "Tl 6p": 1}}, "structure": {"cell": {"a": 8.077, "c": 19.759}, "sites": [["Tl", "6c", 0, 0, 0.3132], ["Th", "3a", 0, 0, 0], ["U", "9d", 0.5, 0, 0.5], ["O", "18h", 0.1182, 0.8818, 0.187], ["O", "18h", 0.1353, 0.8647, 0.9327]], "relaxed_in": "r²SCAN", "starting_structure": "a calculated one from the Alexandria database"}, "ground_state": {"method": "r²SCAN", "program": "our DFT code", "energy_above_hull_meV_per_atom": 77, "magnetic_order": "none"}, "run_times": {"this_property": ["Our DFT code, r²SCAN single point with density of states (18 atoms, 4×4×4 k-mesh, 9×9×9 k-mesh for the density of states): 36 s on 16 vCPUs (Intel Xeon)."]}}